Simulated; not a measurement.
{"formula": "KCaAcBr6", "space_group": "P-31c", "property": "relaxed structure and formation energy", "method": {"name": "r²SCAN+rVV10", "program": "dft", "known_error": "On compounds with a large volume per atom in our tests, it missed measured formation enthalpies by 0.06 eV per atom and volumes by 1.7% on average."}, "notes": ["A learned potential took the relaxation's first steps, and DFT finished it. No distortion of lower symmetry was looked for, except any that an order of spins or orbitals brings, so the crystal may be unstable against one.", "The values with spin–orbit coupling rest on a further run, with no atom moved. All the others leave it out.", "The hull is built from a list of measured and predicted phases of these elements, in the same method. Most of those were relaxed by a learned potential and then loosely by DFT, which in a few left the potential's cell as it was.", "The formation energy is relative to bcc K, fcc Ca, fcc Ac and solid Br₂.", "Our list of phases has no other structure of this formula, so none was compared.", "Actinium has no stable isotope, so this crystal is radioactive.", "The gap of a halide in r²SCAN+rVV10 is typically 25 to 35% too narrow, by our tests."], "structure": {"cell": {"a": 7.675, "c": 13.424}, "sites": [["K", "2b", 0, 0, 0], ["Ca", "2c", "1/3", "2/3", 0.25], ["Ac", "2d", "2/3", "1/3", 0.25], ["Br", "12i", 0.0151, 0.3685, 0.127]], "relaxed_in": "r²SCAN+rVV10", "before_relaxation": {"source": "a calculated one from the Alexandria database", "space_group": "P-31c", "cell": {"a": 7.776, "c": 14.201}, "sites": [["K", "2b", 0, 0, 0], ["Ca", "2c", "1/3", "2/3", 0.25], ["Ac", "2d", "2/3", "1/3", 0.25], ["Br", "12i", 0.0124, 0.3696, 0.1329]]}}, "values": {"formation_energy_eV_per_atom": -2.208, "energy_above_hull_meV_per_atom": 81, "cohesive_energy_eV_per_atom": 3.97, "band_gap_eV": 5.2, "gap_is_direct": true, "least_direct_gap_eV": 5.2, "density_g_per_cm3": 3.81, "volume_Å3_per_atom": 38.04, "magnetic_order": "none", "formation_energy_with_spin_orbit_eV_per_atom": -2.204, "band_gap_with_spin_orbit_eV": 5.12, "least_direct_gap_with_spin_orbit_eV": 5.12, "dimensions_of_bonding": 3, "is_polar": false, "nearest_neighbours_Å": {"Ca–Br": 2.89, "Ac–Br": 3.04, "K–Br": 3.25}, "neighbours": {"K": "6 Br at 3.25 Å [KBr₆ octahedron, angles 85 to 95°]", "Ca": "6 Br at 2.89 Å [CaBr₆ octahedron, angles 86 to 93°]", "Ac": "6 Br at 3.04 Å [AcBr₆ octahedron, angles 81 to 93°]", "Br": "1 Ca at 2.89 Å, 1 Ac at 3.04 Å and 1 K at 3.25 Å"}, "lowest_mixture_of_other_formulas": [{"formula": "KCaBr3", "space_group": "Cmcm", "share_of_atoms": 0.556, "formation_energy_eV_per_atom": -2.205, "structure_is_from": "the Materials Project"}, {"formula": "AcBr3", "space_group": "P6_3/m", "share_of_atoms": 0.444, "formation_energy_eV_per_atom": -2.394, "structure_is_from": "the Materials Project"}], "energy_above_that_mixture_meV_per_atom": 81}, "notes_on_the_results": {"notes": ["Through its 6 Br, Ca shares edges with 3 Ac. Through its 6 Br, Ac shares edges with 3 Ca. That count leaves out K.", "No moments survive from a start with parallel spins.", "The band gap is direct, at Γ. The conduction bands are as low at M, to within 0.01 eV."]}, "run_times": {"relaxation_and_ground_state": ["The learned potential PET-MAD, first guess at the structure, which DFT may not use (18 atoms): 13 s on 4 vCPUs (AMD EPYC).", "r²SCAN+rVV10 single point, 2 runs (18 atoms): 36 s (12 k-points) and 67 s (18 k-points, spin-polarised) on 4 vCPUs.", "r²SCAN+rVV10 relaxation, 2 runs (18 atoms): 18 s (75 k-points, 2 steps) and 2.7 min (18 k-points, 11 steps) on 16 vCPUs.", "r²SCAN+rVV10 single point with band energies, 2 runs (18 atoms, 18 k-points): 23 s (bands at 21 k-points) and 33 s (bands at 30 k-points) on 16 vCPUs (Intel Xeon).", "r²SCAN+rVV10+SOC single point with band energies (18 atoms, 12 k-points, bands at 9 k-points): 92 s on 16 vCPUs (Intel Xeon).", "Together these used 95 vCPU-minutes."]}}